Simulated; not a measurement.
{"formula": "Zn2SeS", "space_group": "R3m", "property": "point defect", "of": {"defect": "Se on S's site"}, "method": {"name": "r²SCAN supercell at one k-point, searched from several starting structures in PBEsol, corrected for its size, and set against HSE06's band edges", "program": "VASP 6.6.1, with our DFT code for the band edges and the permittivity, and pydefect 0.10.1 for the correction", "known_error": "This sort of defect wasn't checked systematically, but donors' levels deeper than 0.1 eV were 0.4 eV from measured ones on average, and anion vacancies' 0.6 eV; formation energies were 0.5 eV off for Schottky and Frenkel pairs, nearly all in halides, and a like calculation of neutral oxygen vacancies was 0.8 eV off."}, "notes": ["Charges from +2 to −2 were calculated, in a supercell of 48 atoms whose images lie 10.3 Å apart. There, at one mean-value k-point, away from Γ, VASP relaxed 13 defect structures with PBEsol, and then, with r²SCAN, the best at each charge that the defect held. A relaxation stops, often at its first step in the second functional, once it is predicted to gain under 4 meV more in the first or 8 meV in the second, and that gain is counted. One that runs out of steps may have up to 50 meV left. The size correction (after Kumagai and Oba) uses a static permittivity of 9.0 to 9.1 by axis.", "An electron that might trap itself beside it wasn't sought. Only the nearest neighbours are listed, so longer bonds may be left out. HSE06 often makes so wide a gap too narrow, by a few tenths of an eV or, in the widest, by over 2 eV, so levels may lie further from one edge or both than is given, and one just inside the true gap may be missed. The edges' error also passes into the formation energies of charged states, and of those with a shallow or localised carrier.", "The remaining notes are on the crystal's structure and ground state.", "The gap in r²SCAN is typically 20 to 30% too narrow, by our tests."], "caution": "Some of these results are doubtful; see the notes after them.", "values": {"host_band_gap_eV": 2.61, "stable_charges": [0], "transition_levels": [], "formation_energy_with_fermi_level_at_valence_band_top_eV": {"0": -0.09}, "formation_energy_with_fermi_level_in_mid_gap_eV": -0.09, "growth_for_these_energies": {"favours_the_defect": "most", "chemical_potentials_from_elements_at_0_K_eV": {"Se": 0.0, "S": -0.26}, "in_equilibrium_with": ["the phases into which the crystal would decompose, in its place", "solid ZnSe from the Materials Project"]}}, "structure": {"cell": {"a": 3.908, "c": 19.163}, "sites": [["Zn", "3a", 0, 0, 0], ["Zn", "3a", 0, 0, 0.4926], ["Se", "3a", 0, 0, 0.6207], ["S", "3a", 0, 0, 0.1216]], "relaxed_in": "r²SCAN", "starting_structure": "a calculated one from the Materials Project"}, "ground_state": {"method": "r²SCAN", "program": "our DFT code", "energy_above_hull_meV_per_atom": 13, "magnetic_order": "none"}, "notes_on_the_results": {"notes": ["Aligned by the mean electrostatic potential, HSE06's valence-band top lies 0.36 eV below r²SCAN's, and its conduction-band bottom 0.22 eV above r²SCAN's, whose gap is 2.03 eV with the supercell's settings. Unless it is said below, a deep level stays put while those edges move, so its depth changes by that edge's shift.", "The defect is neutral at every Fermi level, with no level in the gap.", "At a charge of 0, it has 4 Zn at 2.43 to 2.46 Å, where S had 4 Zn at 2.33 to 2.37 Å.", "These energies put the crystal 13 meV per atom above its competing phases of other formulas, which is within the functional's error, so it is taken as level with them, which narrows the chemical potentials' range or fixes them.", "When neutral it costs about nothing, so it mixes freely with the host.", "Another form of this crystal is 3 meV per atom lower, so this one may be unstable to a distortion that this supercell can't hold."]}, "run_times": {"this_property": ["Our DFT code, r²SCAN single point (4 atoms, 108 k-points): 5 s on 4 vCPUs (AMD EPYC).", "Our DFT code, HSE06 single point (4 atoms, 108 k-points): 12 s on 16 vCPUs (AMD EPYC).", "Our DFT code, r²SCAN single point with band energies (4 atoms, 256 k-points, bands at 4 k-points): 6 s on 4 vCPUs (AMD EPYC).", "Our DFT code, r²SCAN DFPT Γ-point phonons, permittivity and Born charges with their ground state (4 atoms, 196 k-points, further k-points of its own for the field's response): 41 s on 4 vCPUs (AMD EPYC).", "pydefect, finite-size charge corrections, 12 runs: 2 to 3 s each on 4 vCPUs (AMD EPYC), summing to 28 s.", "Its runs, timed or not, include those on the perfect crystal, and any on an element, but not those behind its hull of competing phases."]}}